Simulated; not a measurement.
{"formula": "SiO2", "space_group": "P3_221", "property": "a dopant's or impurity's charge states, levels and formation energy", "of": {"defect": "Cr on Si's site"}, "series": ["Guests on Si's site in SiO2 (P3_221)", "Cr on Si's site in different crystals"], "results": {"r²SCAN": {"method": {"name": "r²SCAN supercell at one k-point, searched from several starting structures in PBEsol, corrected for its size, and set against HSE06's band edges, with the energies of the states that are stable or nearly so from a larger supercell of 162 atoms", "program": "VASP 6.6.1 for the supercells and the alignment of the band edges, and our DFT code for the host's permittivities, gap in HSE06 and competing phases, with our own scripts for the search, the relaxations and the size correction", "known_error": "As it's run here, against 45 measured levels of 3d metals on a site (19 in Si or Ge), this method was 0.21 eV off on average, or 17% of the gap (101% at worst), and mostly too high, where guessing mid-gap is 24% off. Any that it didn't find in the gap (8) count as at its edge. That missed our pass mark, since it often mistook the change from one guest to another. As it's run here, 30 levels of 3d metals were 0.19 eV from measured ones on average, or 22% of their mean depth, and mostly too high. Any that it didn't find in the gap (1) count as at its edge. The tests of the method as it's run here weren't blind: the calculation, and our rules for which values count, were refined after results on those cases had been seen, though nothing was fitted to them. With earlier builds and no larger supercell, a blind test passed our mark on 28 levels of Ti to Cu, nearly all in tetrahedral semiconductors, whose depths were 0.18 eV from measured ones on average (21% of the mean depth), though both in gaps of over 3.5 eV were 0.8 eV too high. Formation energies were checked only for 8 interstitial 3d metals in Si, and were 0.43 eV (16%) from measured ones on average, and mostly too low.", "formation_energies": "They are VASP's, all lowered by 0.03 eV, which is our DFT code's difference from it on single points at a charge of 0, each with its own elements. That is because VASP's PAW files here are lighter. At a charge of −2 the shifted energy still lies about 0.11 eV above our DFT code's."}, "values": {"host_band_gap_in_HSE06_eV": 7.79, "stable_charges": [2, 1, 0, -1, -2], "transition_levels": [{"charges": "+2/+1", "above_valence_band_eV": 0.61, "below_conduction_band_eV": 7.18}, {"charges": "+1/0", "above_valence_band_eV": 2.13, "below_conduction_band_eV": 5.67}, {"charges": "0/-1", "above_valence_band_eV": 5.09, "below_conduction_band_eV": 2.7}, {"charges": "-1/-2", "above_valence_band_eV": 7.53, "below_conduction_band_eV": 0.26}], "formation_energy_with_fermi_level_at_valence_band_top_eV": {"+2": -1.34, "+1": -0.73, "0": 1.4, "-1": 6.49, "-2": 14.02, "-3": 22.38}, "formation_energy_with_fermi_level_in_mid_gap_eV": 1.4, "growth_for_these_energies": {"favours_the_defect": "most", "chemical_potentials_from_elements_at_0_K_eV": {"Cr": -4.49, "Si": -6.86}, "in_equilibrium_with": ["O₂ gas at 1000 K and 1 bar", "solid Cr₂O₃ from the Materials Project"]}, "unpaired_electrons": {"+2": 0, "+1": 1, "0": 2, "-1": 3, "-2": 4}, "capture_of_a_carrier": {"charge_before": -1, "captures": "hole", "zero_phonon_line_eV": 5.09, "relaxation_energy_eV": 1.44, "mean_phonon_energy_meV": 95, "huang_rhys_factor": null, "classical_barrier_to_nonradiative_capture_eV": 2.32, "emission_peak_if_radiative_eV": 3.65, "emission_width_at_300_K_eV": 0.89}}, "bader_charges": {"method": "Bader's partition of r²SCAN's density in our DFT code, on VASP's structures and spins, in units of e. They are usually much smaller than formal charges.", "by_the_cell's_charge": {"+2": {"guest": 2.3, "atom_that_it_replaces": 3.37, "nearest_neighbours": [{"element": "O", "count": 4, "mean_charge": -1.04, "in_the_perfect_crystal": -1.68}]}, "+1": {"guest": 2.21, "atom_that_it_replaces": 3.37, "nearest_neighbours": [{"element": "O", "count": 4, "mean_charge": -1.2, "in_the_perfect_crystal": -1.68}]}, "0": {"guest": 2.1, "atom_that_it_replaces": 3.37, "nearest_neighbours": [{"element": "O", "count": 4, "mean_charge": -1.36, "in_the_perfect_crystal": -1.68}]}, "−1": {"guest": 1.89, "atom_that_it_replaces": 3.37, "nearest_neighbours": [{"element": "O", "count": 4, "mean_charge": -1.5, "in_the_perfect_crystal": -1.68}]}, "−2": {"guest": 1.47, "atom_that_it_replaces": 3.37, "nearest_neighbours": [{"element": "O", "count": 4, "mean_charge": -1.59, "in_the_perfect_crystal": -1.68}]}}}, "second_code": {"method": "Our DFT code repeated the stable states in r²SCAN as single points on VASP's structures and spins, with its own PAW files and its own energies of the elements. It then searched each for a lower electronic state, with the spin free and the atoms held. The structures, the band edges, any change in a larger supercell and any hydrogen-like estimate are taken from the first calculation, so those aren't checked.", "levels_above_valence_band": {"(+2/+1)": {"VASP_eV": 0.61, "dft_eV": 0.64, "difference_as_percent_of_the_gap": 0.3}, "(+1/0)": {"VASP_eV": 2.13, "dft_eV": 2.12, "difference_as_percent_of_the_gap": -0.1}, "(0/−1)": {"VASP_eV": 5.09, "dft_eV": 5.03, "difference_as_percent_of_the_gap": -0.8}, "(−1/−2)": {"VASP_eV": 7.53, "dft_eV": 7.49, "difference_as_percent_of_the_gap": -0.6}}, "formation_energy_from_the_elements_in_mid_gap": {"VASP_eV": 3.8, "dft_eV": 3.77, "difference_as_percent": -0.8}, "search_by_charge": {"+2": "It found no state more than 0.05 eV lower.", "+1": "It found no state more than 0.05 eV lower.", "0": "It found no state more than 0.05 eV lower.", "−1": "It found no state more than 0.05 eV lower.", "−2": "It found no state more than 0.05 eV lower."}}, "g0w0": {"method": "Our DFT code ran G₀W₀ from r²SCAN, without spin–orbit coupling, on the host's own cell, with a k-mesh of 3×3×3, and on the defect's closed shells, with the supercell's 72 sites and one k-point. A closed shell's quasiparticle gives the level with the atoms held, and our own code corrects that for the cell's size, taking its charge as a point. VASP's energy of the relaxation that follows is added where an electron leaves, and subtracted where one arrives. A level that takes several electrons at once is the mean of its steps. These levels weren't converged in the cell's size or checked against measurements, and a d or f level can depend strongly on the functional from which G₀W₀ starts.", "host's_gap_eV": 9.7, "levels": {"(+2/+1)": {"r²SCAN's_level_as_percent_of_HSE06's_gap": 8, "G₀W₀'s_level_above_its_valence_band_eV": 1.21, "as_percent_of_its_gap": 12, "steps": [{"from_charge": 2, "to_charge": 1, "G₀W₀'s_level_with_the_atoms_held_eV": 2.19, "r²SCAN's_relaxation_energy_eV": 0.9, "change_in_a_larger_supercell_eV": -0.08}]}}}}, "HSE06": {"method": {"name": "HSE06 supercell at one k-point, with the atoms relaxed from where r²SCAN left them after a search in PBEsol, and corrected for its size, with r²SCAN's changes of energy in a larger supercell of 162 atoms", "program": "Our DFT code, after the semilocal runs in VASP 6.6.1, with our own scripts for the search, the relaxations and the size correction", "known_error": "As it's run here, against 45 measured levels of 3d metals on a site (19 in Si or Ge), this method was 0.18 eV off on average, or 16% of the gap (101% at worst), where guessing mid-gap is 24% off. Any that it didn't find in the gap (7) count as at its edge. That missed our pass mark, since it often mistook the change from one guest to another. As it's run here, 30 levels of 3d metals were 0.18 eV from measured ones on average, or 21% of their mean depth. Any that it didn't find in the gap (5) count as at its edge. The tests of the method as it's run here weren't blind: the calculation, and our rules for which values count, were refined after results on those cases had been seen, though nothing was fitted to them."}, "values": {"host_band_gap_eV": 7.82, "stable_charges": [2, 1, 0, -1, -2], "transition_levels": [{"charges": "+2/+1", "above_valence_band_eV": 0.01, "below_conduction_band_eV": 7.82}, {"charges": "+1/0", "above_valence_band_eV": 1.57, "below_conduction_band_eV": 6.25}, {"charges": "0/-1", "above_valence_band_eV": 4.63, "below_conduction_band_eV": 3.19}, {"charges": "-1/-2", "above_valence_band_eV": 7.23, "below_conduction_band_eV": 0.6}], "capture_of_a_carrier": {"charge_before": -1, "captures": "hole", "zero_phonon_line_eV": 4.63, "relaxation_energy_eV": 1.44, "mean_phonon_energy_meV": 101, "huang_rhys_factor": null, "classical_barrier_to_nonradiative_capture_eV": 1.76, "emission_peak_if_radiative_eV": 3.19, "emission_width_at_300_K_eV": 0.92}}}, "DD-RSH-CAM": {"method": {"name": "DD-RSH-CAM supercell at one k-point, with the atoms relaxed from where r²SCAN left them after a search in PBEsol, and corrected for its size, with r²SCAN's changes of energy in a larger supercell of 162 atoms", "program": "Our DFT code, after the semilocal runs in VASP 6.6.1, with our own scripts for the search, the relaxations and the size correction", "known_error": "As it's run here, against 42 measured levels of 3d metals on a site (19 in Si or Ge), this method was 0.23 eV off on average, or 19% of the gap (89% at worst), where guessing mid-gap is 24% off. Any that it didn't find in the gap (7) count as at its edge. That missed our pass mark, since it often mistook the change from one guest to another. It gave no value for 3 more. As it's run here, 27 levels of 3d metals were 0.44 eV from measured ones on average, or 51% of their mean depth. We count that as a miss. Any that it didn't find in the gap (7) count as at its edge. It gave no value for 3 more, which may be the harder ones. The tests of the method as it's run here weren't blind: the calculation, and our rules for which values count, were refined after results on those cases had been seen, though nothing was fitted to them."}, "values": {"host_band_gap_eV": 10.96, "stable_charges": [2, 1, 0, -1, -2, -4], "transition_levels": [{"charges": "+2/+1", "above_valence_band_eV": 0.45, "below_conduction_band_eV": 10.52}, {"charges": "+1/0", "above_valence_band_eV": 2.04, "below_conduction_band_eV": 8.92}, {"charges": "0/-1", "above_valence_band_eV": 5.68, "below_conduction_band_eV": 5.28}, {"charges": "-1/-2", "above_valence_band_eV": 9.3, "below_conduction_band_eV": 1.66}, {"charges": "-2/-4", "above_valence_band_eV": 10.77, "below_conduction_band_eV": 0.2}], "capture_of_a_carrier": {"charge_before": -1, "captures": "hole", "zero_phonon_line_eV": 5.68, "relaxation_energy_eV": 1.82, "mean_phonon_energy_meV": 103, "huang_rhys_factor": null, "classical_barrier_to_nonradiative_capture_eV": 2.05, "emission_peak_if_radiative_eV": 3.86, "emission_width_at_300_K_eV": 1.04}}}}, "agreement": "The functionals r²SCAN, HSE06 and DD-RSH-CAM agree that this defect can turn positive (a donor level) or negative (an acceptor level), but not on its charges: in r²SCAN and HSE06 it is stable at a charge of +2, +1, 0, −1 and −2; in DD-RSH-CAM at +2, +1, 0, −1, −2 and −4. A level counts here however deep it is, and needn't dope the crystal. Of the levels that can be compared, (0/−1) differs most: r²SCAN, HSE06 and DD-RSH-CAM put it 65%, 59% and 52% of the way up their gaps, and differ by 13% of the gap. These results aren't independent: the hybrids start from r²SCAN's structures and spins, or from each other's, and try no other charge, and r²SCAN takes HSE06's band edges.", "formation_energy_from_the_elements_in_mid_gap": {"about": "The guest comes from its element at 0 K, and any atom that it replaces returns to its own, so no compound limits their chemical potentials. The Fermi level is in the middle of HSE06's gap, and each method has its own lowest charge there. The elements have r²SCAN's structures and magnetic orders in each method, but for weak moments and moves worth under 0.05 eV, and any change that r²SCAN found in a larger supercell is added in each. Unless it's noted otherwise, the r²SCAN and rev-vdW-DF2 values are VASP's, shifted by our DFT code's difference from it on single points in r²SCAN. The HSE06 value comes from the same code and supercells as its levels, with no dispersion forces. The rev-vdW-DF2 value comes from single points in VASP on r²SCAN's structures and spins, at each charge within 0.5 eV of the lowest in r²SCAN. HSE06's and rev-vdW-DF2's formation energies haven't been checked against measurements. HSE06's value rests on elemental Cr, and a hybrid is poorly suited to a magnetic metal.", "r²SCAN": {"program": "VASP, shifted towards our DFT code", "charge": 0, "energy_eV": 3.77}, "HSE06": {"program": "our DFT code", "charge": 0, "energy_eV": 3.92, "by_charge_with_fermi_level_at_valence_band_top_eV": {"+2": 2.34, "+1": 2.35, "0": 3.92, "−1": 8.55, "−2": 15.78}}, "rev-vdW-DF2": {"program": "VASP, shifted towards our DFT code", "charge": 0, "energy_eV": 3.7}, "agreement": {"on_the_sign": "they agree", "spread_eV": 0.22, "spread_as_percent_of_the_mean_size": 6}}, "explaining_quantities": {"about": "These are for the first supercell, and the charges that came out stable, except those whose energy is only an estimate. Each functional relaxes from the last one's structure, and stops once it's predicted to gain under 8 meV more (16 in r²SCAN, after its first step), so distances may be a few hundredths of an Å off its own minimum, or still the last one's. One k-point can split bonds that should be equal, by as much as 6% for a soft centre in a narrow gap, and so a splitting of that size doesn't show a real distortion. A guest's move off its site may be false too. Orbitals are Kohn–Sham ones at the supercell's one k-point, which misses the band edges, and count from that functional's own valence-band top with no correction for the cell's charge, so they aren't transition levels. The nearest atoms needn't all be bonded.", "host_band_edges_on_r²SCAN's_structure_with_the_mean_potentials_aligned": {"r²SCAN": {"valence_band_top_eV": 0.0, "conduction_band_bottom_eV": 6.6}, "HSE06": {"valence_band_top_eV": -0.89, "conduction_band_bottom_eV": 6.9}}, "host_static_permittivity_in_r²SCAN_principal_values": [4.4, 4.4, 4.6], "r²SCAN": {"moments_and_shares": "within VASP's atomic spheres", "nearest_atoms_of_the_replaced_atom_Å": {"O": [1.61, 1.61, 1.62, 1.62]}, "by_charge": {"+2": {"nearest_atoms_Å": {"O": [1.64, 1.64, 1.65, 1.65]}, "guest_off_its_site_Å": 0.0, "largest_move_of_a_host_atom_Å": 0.17, "the_cell's_moment_μB": 0, "highest_filled_orbital": {"eV": -0.12, "percent_on_the_guest": 0}, "lowest_empty_orbital": {"eV": 0.84, "percent_on_the_guest": 67}}, "+1": {"no_atom_moved_in_this_functional": true, "nearest_atoms_Å": {"O": [1.69, 1.69, 1.7, 1.7]}, "guest_off_its_site_Å": 0.05, "largest_move_of_a_host_atom_Å": 0.16, "the_cell's_moment_μB": 1, "moment_on_the_guest_μB": 0.93, "highest_filled_orbital": {"eV": 0.85, "percent_on_the_guest": 63}, "lowest_empty_orbital": {"eV": 1.45, "percent_on_the_guest": 67}}, "0": {"no_atom_moved_in_this_functional": true, "nearest_atoms_Å": {"O": [1.74, 1.75, 1.75, 1.75]}, "guest_off_its_site_Å": 0.06, "largest_move_of_a_host_atom_Å": 0.2, "the_cell's_moment_μB": 2, "moment_on_the_guest_μB": 1.72, "highest_filled_orbital": {"eV": 1.85, "percent_on_the_guest": 66}, "lowest_empty_orbital": {"eV": 4.11, "percent_on_the_guest": 76}}, "-1": {"nearest_atoms_Å": {"O": [1.85, 1.85, 1.86, 1.86]}, "guest_off_its_site_Å": 0.21, "largest_move_of_a_host_atom_Å": 0.38, "the_cell's_moment_μB": 3, "moment_on_the_guest_μB": 2.57, "highest_filled_orbital": {"eV": 3.87, "percent_on_the_guest": 78}, "lowest_empty_orbital": {"eV": 5.48, "percent_on_the_guest": 82}}, "-2": {"nearest_atoms_Å": {"O": [1.97, 1.97, 1.99, 1.99]}, "guest_off_its_site_Å": 0.18, "largest_move_of_a_host_atom_Å": 0.62, "the_cell's_moment_μB": 4, "moment_on_the_guest_μB": 3.29, "highest_filled_orbital": {"eV": 5.53, "percent_on_the_guest": 87}, "lowest_empty_orbital": {"eV": 7.25, "percent_on_the_guest": 60}}}}, "HSE06": {"moments_and_shares": "Hirshfeld's and Voronoi's, in our DFT code", "nearest_atoms_of_the_replaced_atom_Å": {"O": [1.61, 1.61, 1.61, 1.61]}, "by_charge": {"+2": {"nearest_atoms_Å": {"O": [1.62, 1.62, 1.62, 1.62]}, "guest_off_its_site_Å": 0.0, "largest_move_of_a_host_atom_Å": 0.17, "the_cell's_moment_μB": 0, "highest_filled_orbital": {"eV": -0.12, "percent_on_the_guest": 0}, "lowest_empty_orbital": {"eV": 2.2, "percent_on_the_guest": 59}}, "+1": {"nearest_atoms_Å": {"O": [1.67, 1.67, 1.67, 1.67]}, "guest_off_its_site_Å": 0.04, "largest_move_of_a_host_atom_Å": 0.14, "the_cell's_moment_μB": 1, "moment_on_the_guest_μB": 0.9, "highest_filled_orbital": {"eV": 0.29, "percent_on_the_guest": 41}, "lowest_empty_orbital": {"eV": 2.91, "percent_on_the_guest": 61}}, "0": {"no_atom_moved_in_this_functional": true, "nearest_atoms_Å": {"O": [1.74, 1.74, 1.74, 1.74]}, "guest_off_its_site_Å": 0.06, "largest_move_of_a_host_atom_Å": 0.2, "the_cell's_moment_μB": 2, "moment_on_the_guest_μB": 1.75, "highest_filled_orbital": {"eV": 1.24, "percent_on_the_guest": 45}, "lowest_empty_orbital": {"eV": 5.58, "percent_on_the_guest": 68}}, "-1": {"nearest_atoms_Å": {"O": [1.84, 1.84, 1.84, 1.84]}, "guest_off_its_site_Å": 0.21, "largest_move_of_a_host_atom_Å": 0.37, "the_cell's_moment_μB": 3, "moment_on_the_guest_μB": 2.68, "highest_filled_orbital": {"eV": 3.31, "percent_on_the_guest": 66}, "lowest_empty_orbital": {"eV": 7.07, "percent_on_the_guest": 73}}, "-2": {"nearest_atoms_Å": {"O": [1.96, 1.96, 1.98, 1.98]}, "guest_off_its_site_Å": 0.18, "largest_move_of_a_host_atom_Å": 0.62, "the_cell's_moment_μB": 4, "moment_on_the_guest_μB": 3.6, "highest_filled_orbital": {"eV": 5.18, "percent_on_the_guest": 77}, "lowest_empty_orbital": {"eV": 8.45, "percent_on_the_guest": 1}}}}, "DD-RSH-CAM": {"moments_and_shares": "Hirshfeld's and Voronoi's, in our DFT code", "nearest_atoms_of_the_replaced_atom_Å": {"O": [1.59, 1.59, 1.59, 1.59]}, "by_charge": {"+2": {"nearest_atoms_Å": {"O": [1.59, 1.59, 1.59, 1.59]}, "guest_off_its_site_Å": 0.01, "largest_move_of_a_host_atom_Å": 0.16, "the_cell's_moment_μB": 0, "highest_filled_orbital": {"eV": -0.13, "percent_on_the_guest": 0}, "lowest_empty_orbital": {"eV": 5.21, "percent_on_the_guest": 61}}, "+1": {"nearest_atoms_Å": {"O": [1.64, 1.65, 1.65, 1.65]}, "guest_off_its_site_Å": 0.04, "largest_move_of_a_host_atom_Å": 0.13, "the_cell's_moment_μB": 1, "moment_on_the_guest_μB": 0.99, "highest_filled_orbital": {"eV": -0.11, "percent_on_the_guest": 0}, "lowest_empty_orbital": {"eV": 5.89, "percent_on_the_guest": 62}}, "0": {"nearest_atoms_Å": {"O": [1.72, 1.72, 1.72, 1.72]}, "guest_off_its_site_Å": 0.06, "largest_move_of_a_host_atom_Å": 0.2, "the_cell's_moment_μB": 2, "moment_on_the_guest_μB": 1.79, "highest_filled_orbital": {"eV": 0.34, "percent_on_the_guest": 18}, "lowest_empty_orbital": {"eV": 9.29, "percent_on_the_guest": 68}}, "-1": {"nearest_atoms_Å": {"O": [1.83, 1.83, 1.84, 1.84]}, "guest_off_its_site_Å": 0.27, "largest_move_of_a_host_atom_Å": 0.47, "the_cell's_moment_μB": 3, "moment_on_the_guest_μB": 2.73, "highest_filled_orbital": {"eV": 1.99, "percent_on_the_guest": 44}, "lowest_empty_orbital": {"eV": 11.14, "percent_on_the_guest": 73}}, "-2": {"nearest_atoms_Å": {"O": [1.97, 1.97, 1.98, 1.98]}, "guest_off_its_site_Å": 0.24, "largest_move_of_a_host_atom_Å": 0.65, "the_cell's_moment_μB": 4, "moment_on_the_guest_μB": 3.67, "highest_filled_orbital": {"eV": 4.72, "percent_on_the_guest": 69}, "lowest_empty_orbital": {"eV": 11.63, "percent_on_the_guest": 1}}, "-4": {"nearest_atoms_Å": {"O": [2.01, 2.05, 2.07, 2.27], "Si": [2.48]}, "guest_off_its_site_Å": 0.75, "largest_move_of_a_host_atom_Å": 2.41, "the_cell's_moment_μB": 4, "moment_on_the_guest_μB": 3.7, "highest_filled_orbital": {"eV": 4.86, "percent_on_the_guest": 48}, "lowest_empty_orbital": {"eV": 11.49, "percent_on_the_guest": 1}}}}}, "structure": {"host": {"relaxed_in": "r²SCAN", "relaxed_by": "our DFT code", "cell": {"a": 4.92, "c": 5.416}, "sites": [["Si", "3a", 0.4689, 0, "2/3"], ["O", "6c", 0.1439, 0.7308, 0.5489]], "starting_structure": "a measured one from the Crystallography Open Database"}, "defect_in_r²SCAN": {"supercell_vectors_Å": [[-4.92, -8.521, 0.0], [-9.839, 0.0, 0.0], [0.0, 0.0, -10.832]], "the_16_nearest_atoms_from_the_guest_by_charge_Å": {"+2": [["O", -0.94, -1.17, -0.67], ["O", -0.94, 1.16, 0.68], ["O", 0.97, -0.65, 1.17], ["O", 0.97, 0.65, -1.16], ["Si", 1.52, -2.12, 1.87], ["Si", 1.52, 2.12, -1.87], ["Si", -0.99, 2.38, 1.92], ["Si", -0.99, -2.38, -1.92], ["O", 0.5, -2.49, -2.44], ["O", 0.5, 2.49, 2.44], ["O", 1.52, -3.13, 0.63], ["O", 1.52, 3.13, -0.63], ["O", -1.97, 1.74, -2.42], ["O", -1.97, -1.74, 2.42], ["O", 0.45, -2.49, 2.99], ["O", 0.45, 2.49, -2.99]], "+1": [["O", -0.97, -1.27, -0.56], ["O", -0.97, 1.26, 0.56], ["O", 0.99, 0.59, -1.24], ["O", 0.98, -0.59, 1.25], ["Si", -0.97, 2.35, 1.85], ["Si", -0.97, -2.35, -1.85], ["Si", 1.54, -2.05, 1.84], ["Si", 1.54, 2.05, -1.84], ["O", 1.55, -3.08, 0.61], ["O", 0.52, 2.48, 2.42], ["O", 1.56, 3.08, -0.61], ["O", 0.52, -2.48, -2.42], ["O", -1.93, 1.76, -2.42], ["O", -1.93, -1.76, 2.42], ["O", 0.51, 2.5, -2.99], ["O", 0.51, -2.51, 2.99]], "0": [["O", -1.02, -1.29, -0.59], ["O", -1.01, 1.29, 0.59], ["O", 1.02, 0.54, -1.31], ["O", 1.01, -0.54, 1.32], ["Si", 1.53, -1.99, 1.85], ["Si", 1.53, 1.99, -1.85], ["Si", -0.97, -2.35, -1.82], ["Si", -0.97, 2.35, 1.82], ["O", 1.56, -3.04, 0.62], ["O", 1.56, 3.04, -0.62], ["O", 0.52, 2.5, 2.42], ["O", 0.52, -2.5, -2.42], ["O", -1.91, 1.78, -2.42], ["O", -1.91, -1.78, 2.42], ["O", 0.54, -2.53, 3.0], ["O", 0.55, 2.53, -3.01]], "-1": [["O", -0.89, -1.49, -0.64], ["O", -0.89, 1.49, 0.64], ["O", 1.11, 0.43, -1.44], ["O", 1.1, -0.43, 1.44], ["Si", 1.66, 1.86, -1.86], ["Si", 1.66, -1.86, 1.86], ["Si", -0.83, -2.49, -1.86], ["Si", -0.83, 2.49, 1.86], ["O", 1.71, -2.9, 0.6], ["O", 1.71, 2.9, -0.6], ["O", -1.76, 1.88, -2.4], ["O", -1.76, -1.88, 2.4], ["O", 0.66, 2.64, 2.48], ["O", 0.66, -2.65, -2.48], ["O", -3.7, 0.7, -1.11], ["O", -3.7, -0.7, 1.12]], "-2": [["O", -1.33, -1.16, -0.88], ["O", -1.33, 1.16, 0.89], ["O", 1.31, -0.32, 1.46], ["O", 1.29, 0.34, -1.47], ["Si", 1.7, -1.79, 1.85], ["Si", 1.69, 1.8, -1.85], ["Si", -0.98, -2.32, -1.86], ["Si", -0.97, 2.33, 1.86], ["O", 1.71, -2.9, 0.63], ["O", 1.7, 2.92, -0.64], ["O", 0.58, 2.49, 2.35], ["O", 0.58, -2.48, -2.37], ["O", -1.78, -1.89, 2.35], ["O", -1.79, 1.9, -2.37], ["O", 0.72, -2.44, 3.01], ["O", 0.7, 2.46, -3.01]]}}}, "notes": {"on all the methods": ["Charges from +2 to −4 were calculated, in a supercell of 72 atoms whose images lie 9.8 Å apart. There, at one mean-value k-point, away from Γ, VASP relaxed 90 defect structures with PBEsol, and then, with r²SCAN, the best at each charge that the defect held. A relaxation stops, often at its first step in the second functional, once it is predicted to gain under 4 meV more in the first or 8 meV in the second (16 after its first step), and that gain is counted. One that runs out of steps may have up to 50 meV left. The size correction (after Kumagai and Oba) uses a static permittivity of 4.4 to 4.6 by axis. Of the structures in PBEsol, 40 began from random distortions, at charges of +2, +1, 0, −1, −2 and −3, and eight of these came to no usable end. Where PBEsol left other forms near the best there, the lowest few were relaxed in r²SCAN too. Last, six in PBEsol began from the best structure of a nearby charge. That stage found no clearly lower state that is counted.", "Only the nearest neighbours are listed, so longer bonds may be left out.", "Every value leaves out spin–orbit coupling, which in r²SCAN hardly changes the host's gap.", "The host was relaxed with its symmetry kept. On a coarser k-mesh that both codes took, VASP's gap with the supercell's PAW files differs from our DFT code's in HSE06 by −0.005 eV (−0.1%), and in DD-RSH-CAM by −0.001 eV (+0.0%).", "DD-RSH-CAM's share of exact exchange comes from the electronic permittivity in r²SCAN, and wasn't made self-consistent. Fitted to the screening in the random-phase approximation on r²SCAN's bands, its inverse range is 1.42 Å⁻¹.", "The search can still miss a lower structure. In 91 settled defects of a random sample, twelve further random starting structures at each charge that they held lowered the least energy at some Fermi level by over 0.1 eV in 11, in r²SCAN's first supercell. The median of those falls was 0.4 eV (17% of the gap), and the largest 1.9 eV. Counting unstable charges too, 27 of 424 states fell by over 0.1 eV. This record's values include no such further random structures.", "To scale any error here, 0.1 eV is 1.3% of this crystal's gap in HSE06. The tests and other runs of ours that the methods' notes cite mostly used earlier builds of the programs."], "on r²SCAN": ["Aligned by the mean electrostatic potential, HSE06's valence-band top lies 0.89 eV below r²SCAN's, and its conduction-band bottom 0.30 eV above r²SCAN's, whose gap is 6.60 eV with the supercell's settings. Unless it is said below, a deep level stays put while those edges move, so its depth changes by that edge's shift.", "With r²SCAN, VASP also relaxed the states that are stable or nearly so in a larger supercell, of 162 atoms whose images lie 13.8 Å apart, and corrected them likewise. That changed their energies by +0.10 eV at +2, +0.02 eV at +1, −0.01 eV at 0, −0.08 eV at −1, +0.01 eV at −2 and +0.54 eV at −3. The results include those changes, while the structures and the relaxation that follows a capture are the first cell's. Any other charge takes the change of the nearest one that was repeated. Counting from the valence-band top, the first cell alone gave (+2/+1) at 0.69 eV; (+1/0) at 2.15 eV; (0/−1) at 5.16 eV; (−1/−2) at 7.45 eV.", "At a charge of +2, it has 4 O at 1.65 Å, where Si had 4 O at 1.61 Å. At a charge of +1, with one unpaired electron and 94% of the atoms' spin on one Cr, it has 4 O at 1.69 Å, where Si had 4 O at 1.61 Å. At a charge of 0, with two unpaired electrons and 93% of the atoms' spin on one Cr, it has 4 O at 1.75 Å, where Si had 4 O at 1.61 Å. At a charge of −1, with three unpaired electrons and 95% of the atoms' spin on one Cr, it has 4 O at 1.86 Å, where Si had 4 O at 1.61 Å. At a charge of −2, with four unpaired electrons and 97% of the atoms' spin on one Cr, it has 4 O at 1.98 Å, where Si had 4 O at 1.61 Å.", "At a charge of −1 the defect can capture a hole from the valence-band top, which frees 5.09 eV. The atoms then move, by 3.6 amu^½ Å in mass-weighted distance, and give 1.44 eV to phonons, so the emission peaks at 3.65 eV. Of that relaxation, 0.38 eV is the correction for the cell's size, mostly for the ions' polarisation beyond it. The motion and its forces are only those within the cell. By the forces that set off that motion, the phonons' mean energy is 95 meV. That makes the band 0.87 eV wide at half its height in the cold, and 0.89 eV at 300 K. The two states' parabolas cross 2.3 eV up, which is the classical barrier to capture without light. Any error in HSE06's gap passes into these energies. Stiff modes rule the phonons' mean energy, and far softer ones the atoms' motion, so that Huang–Rhys factor can't be trusted. This isn't the light of a transition within Cr's own d or f shells, which wasn't calculated. The hole is taken from its band's edge, though by this method it first traps itself in this crystal, by 0.68 eV, which would lower the zero-phonon line by as much. In our tests of an earlier version of this method in GaN, emission peaks were 0.15 to 0.9 eV too low, or 4 to 26% of its gap.", "Where Cr has a partly filled d or f shell, its levels are less sure, since r²SCAN misplaces such a shell. That near the conduction-band bottom, and at so high a charge, (−1/−2) may not lie in the gap at all, given the error of the correction for the cell's size.", "With the Fermi level at the valence-band top, the formation energy is 30.79 eV at a charge of −4. By these runs that charge is never stable, and in a larger cell the defect may not keep it.", "O₂ is taken as no richer than at 1000 K and 1 bar, and all else is at 0 K. With the Fermi level less than 0.73 eV above the valence-band top, or less than 1.31 eV below the conduction-band bottom, its energy is below zero, so it would form until it had pushed the Fermi level back.", "At a charge of −3, where it isn't stable, the last carriers may be the band's own, which only so small a cell holds near the defect. The size correction reaches 2.6 eV in the first supercell, so the energy at a charge of +2, −2 and −3 is less sure. The level (+2/+1) lies inside r²SCAN's own valence band, and would leave the gap if it moved with that edge to HSE06's. The level (−1/−2) lies inside r²SCAN's own conduction band, and would leave the gap if it moved with that edge to HSE06's. By this method, the last hole at a charge of +2 is bound hardly more deeply, if at all, than one that traps itself in the perfect crystal, which gains 0.68 eV with its self-interaction avoided. So it may belong or pass to the host, and that charge may not be stable. HSE06 often makes so wide a gap too narrow, by a few tenths of an eV or, in the widest, by over 2 eV, so levels may lie further from one edge or both than is given, and one just inside the true gap may be missed. The edges' error also passes into the formation energies of charged states, and of those with a shallow or localised carrier.", "The chemical potentials rest on energies at 0 K in r²SCAN, by our DFT code, of the elements, the host and any competing phases, each relaxed within its symmetry and searched for lower magnetic states in small cells. Those phases were picked from lists of known and predicted crystals by earlier calculations and learned potentials' estimates, so one may have been missed. Unmeasured cells that seem to be only the host with a little of the guest weren't counted."], "on HSE06": ["Our DFT code then relaxed the perfect cell and seven of the defect's structures in HSE06, on the same lattice. The perfect cell's atoms moved by up to 0.02 Å, which gained 0.04 eV, and the defect's structures were given the same moves beforehand. The valence-band top and the gap of 7.82 eV are HSE06's by our DFT code for the crystal's own cell, whose atoms were relaxed likewise, but on a k-mesh and with its symmetry kept. That widened the gap by 0.03 eV.", "At each structure's end our DFT code searched for a lower electronic state, with the net spin free. The atoms were held in that search, so it can miss a state that is lower only once they have moved. For the states that count it found none more than 0.03 eV lower.", "With r²SCAN, VASP also relaxed the states that are stable or nearly so in a larger supercell, of 162 atoms whose images lie 13.8 Å apart, and corrected them likewise. That changed their energies by +0.10 eV at +2, +0.02 eV at +1, −0.01 eV at 0, −0.08 eV at −1, +0.01 eV at −2 and +0.54 eV at −3. HSE06 wasn't run in that cell, and its energies at those charges are given the same changes. Any other charge takes the change of the nearest one that was repeated.", "As the Fermi level rises through the gap, the defect's charge goes from +2 to +1, then 0, then −1, then −2. (+2/+1) lies 0.01 eV above the valence-band top and 7.82 eV below the conduction-band bottom. (+1/0) lies 1.57 eV above the valence-band top and 6.25 eV below the conduction-band bottom. (0/−1) lies 4.63 eV above the valence-band top and 3.19 eV below the conduction-band bottom. (−1/−2) lies 7.23 eV above the valence-band top and 0.60 eV below the conduction-band bottom.", "Counting from the valence-band top, the study from r²SCAN's energies, in HSE06's gap of 7.79 eV on r²SCAN's structure, has (+2/+1) at 0.61 eV; (+1/0) at 2.13 eV; (0/−1) at 5.09 eV; (−1/−2) at 7.53 eV.", "At a charge of +2, it has 4 O at 1.62 Å, where Si had 4 O at 1.61 Å. At a charge of +1, with one unpaired electron and 89% of the atoms' spin on one Cr, it has 4 O at 1.67 Å, where Si had 4 O at 1.61 Å. At a charge of 0, with two unpaired electrons and 87% of the atoms' spin on one Cr, it has 4 O at 1.74 Å, where Si had 4 O at 1.61 Å. At a charge of −1, with three unpaired electrons and 89% of the atoms' spin on one Cr, it has 4 O at 1.84 Å, where Si had 4 O at 1.61 Å. At a charge of −2, with four unpaired electrons and 90% of the atoms' spin on one Cr, it has 4 O at 1.97 Å, where Si had 4 O at 1.61 Å.", "The defect's own relaxation in HSE06 gained 0.04 eV at +2, 0.02 eV at +1, 0.00 eV at 0, 0.02 eV at −1, 0.02 eV at −2, 0.03 eV at −3 and 0.03 eV at −4.", "At a charge of −1 the defect can capture a hole from the valence-band top, which frees 4.63 eV. The atoms then move, by 3.6 amu^½ Å in mass-weighted distance, and give 1.44 eV to phonons, so the emission peaks at 3.19 eV. Of that relaxation, 0.38 eV is the correction for the cell's size, mostly for the ions' polarisation beyond it. The motion and its forces are only those within the cell. By the forces that set off that motion, the phonons' mean energy is 101 meV. That makes the band 0.90 eV wide at half its height in the cold, and 0.92 eV at 300 K. The two states' parabolas cross 1.8 eV up, which is the classical barrier to capture without light. Any error in HSE06's gap passes into these energies. Stiff modes rule the phonons' mean energy, and far softer ones the atoms' motion, so that Huang–Rhys factor can't be trusted. This isn't the light of a transition within Cr's own d or f shells, which wasn't calculated. This hybrid's light, as it's calculated here, wasn't checked against measurement.", "Where Cr has a partly filled d or f shell, its levels are less sure, since its starting structures and spins come from semilocal functionals, and a hybrid too can misplace such a shell. That near the valence-band top, and at so high a charge, (+2/+1) may not lie in the gap at all, given the error of the correction for the cell's size.", "In the study in r²SCAN, the last hole at a charge of +2 is bound hardly more deeply, if at all, than one that traps itself in the perfect crystal, which gains 0.68 eV with its self-interaction avoided. So it may belong or pass to the host, and that charge may not be stable. HSE06 often makes so wide a gap too narrow, by a few tenths of an eV or, in the widest, by over 2 eV, so levels may lie further from one edge or both than is given, and one just inside the true gap may be missed."], "on DD-RSH-CAM": ["Our DFT code then relaxed the perfect cell and seven of the defect's structures in DD-RSH-CAM, on the same lattice. The perfect cell's atoms moved by up to 0.10 Å, which gained 1.10 eV, and the defect's structures were given the same moves beforehand. The valence-band top and the gap of 10.96 eV are DD-RSH-CAM's by our DFT code for the crystal's own cell, whose atoms were relaxed likewise, but on a k-mesh and with its symmetry kept. That widened the gap by 0.13 eV. DD-RSH-CAM's share of exact exchange falls from 100% at short range to 42% at long range, which is the inverse of the crystal's electronic permittivity, and is half way between at 0.3 Å.", "At each structure's end our DFT code searched for a lower electronic state, with the net spin free. The atoms were held in that search, so it can miss a state that is lower only once they have moved. For the states that count it found none more than 0.03 eV lower.", "With r²SCAN, VASP also relaxed the states that are stable or nearly so in a larger supercell, of 162 atoms whose images lie 13.8 Å apart, and corrected them likewise. That changed their energies by +0.10 eV at +2, +0.02 eV at +1, −0.01 eV at 0, −0.08 eV at −1, +0.01 eV at −2 and +0.54 eV at −3. DD-RSH-CAM wasn't run in that cell, and its energies at those charges are given the same changes. Any other charge takes the change of the nearest one that was repeated.", "As the Fermi level rises through the gap, the defect's charge goes from +2 to +1, then 0, then −1, then −2, then −4. (+2/+1) lies 0.45 eV above the valence-band top and 10.52 eV below the conduction-band bottom. (+1/0) lies 2.04 eV above the valence-band top and 8.92 eV below the conduction-band bottom. (0/−1) lies 5.68 eV above the valence-band top and 5.28 eV below the conduction-band bottom. (−1/−2) lies 9.30 eV above the valence-band top and 1.66 eV below the conduction-band bottom. (−2/−4) lies 10.77 eV above the valence-band top and 0.20 eV below the conduction-band bottom. It takes more than one electron at once (negative U), and there the charge −3 lies 0.78 eV higher.", "Counting from the valence-band top, the study from r²SCAN's energies, in HSE06's gap of 7.8 eV, has (+2/+1) at 0.61 eV; (+1/0) at 2.13 eV; (0/−1) at 5.09 eV; (−1/−2) at 7.53 eV. That puts (+2/+1) 7.18 eV, (+1/0) 5.66 eV, (0/−1) 2.70 eV and (−1/−2) 0.26 eV below HSE06's conduction-band bottom.", "At a charge of +2, it has 4 O at 1.59 Å, where Si had 4 O at 1.59 Å. At a charge of +1, with one unpaired electron and 94% of the atoms' spin on one Cr, it has 4 O at 1.65 Å, where Si had 4 O at 1.59 Å. At a charge of 0, with two unpaired electrons and 90% of the atoms' spin on one Cr, it has 4 O at 1.72 Å, where Si had 4 O at 1.59 Å. At a charge of −1, with three unpaired electrons and 91% of the atoms' spin on one Cr, it has 4 O at 1.83 Å, where Si had 4 O at 1.59 Å, and lies 0.3 Å off the site. At a charge of −2, with four unpaired electrons and 92% of the atoms' spin on one Cr, it has 4 O at 1.98 Å, where Si had 4 O at 1.59 Å.", "The defect's own relaxation in DD-RSH-CAM gained 0.18 eV at +2, 0.05 eV at +1, 0.01 eV at 0, 0.10 eV at −1, 0.15 eV at −2, 0.47 eV at −3 and 0.45 eV at −4.", "At a charge of −1 the defect can capture a hole from the valence-band top, which frees 5.68 eV. The atoms then move, by 4.3 amu^½ Å in mass-weighted distance, and give 1.82 eV to phonons, so the emission peaks at 3.86 eV. Of that relaxation, 0.39 eV is the correction for the cell's size, mostly for the ions' polarisation beyond it. The motion and its forces are only those within the cell. By the forces that set off that motion, the phonons' mean energy is 103 meV. That makes the band 1.02 eV wide at half its height in the cold, and 1.04 eV at 300 K. The two states' parabolas cross 2.0 eV up, which is the classical barrier to capture without light. Any error in DD-RSH-CAM's gap passes into these energies. Stiff modes rule the phonons' mean energy, and far softer ones the atoms' motion, so that Huang–Rhys factor can't be trusted. This isn't the light of a transition within Cr's own d or f shells, which wasn't calculated. This hybrid's light, as it's calculated here, wasn't checked against measurement.", "Where Cr has a partly filled d or f shell, its levels are less sure, since its starting structures and spins come from semilocal functionals, and a hybrid too can misplace such a shell. That near the conduction-band bottom, and at so high a charge, (−2/−4) may not lie in the gap at all, given the error of the correction for the cell's size.", "In the study in r²SCAN, the last hole at a charge of +2 is bound hardly more deeply, if at all, than one that traps itself in the perfect crystal, which gains 0.68 eV with its self-interaction avoided. So it may belong or pass to the host, and that charge may not be stable. In our tests on oxides of Zn, Cd or main-group metals, DD-RSH-CAM's gap was usually wider than the measured one, in nine of them by 0.7 eV on average. So this gap may be too wide, and levels may lie nearer one edge or both than is given."]}, "run_times": ["HSE06 single point, with a search for lower states, in our DFT code (72 atoms): 142 s on 8 vCPUs (AMD EPYC).", "HSE06 relaxation, with a search for lower states, in our DFT code, 3 runs (72 atoms): 133 to 977 s each on 8 vCPUs (AMD EPYC, Intel Xeon).", "HSE06 band edges of the host in our DFT code (9 atoms): 10 s on 16 vCPUs (AMD EPYC).", "HSE06 relaxation of the host's own cell in our DFT code (9 atoms): 19 s on 8 vCPUs (AMD EPYC).", "HSE06 band edges of the host in our DFT code (9 atoms): 29 s on 8 vCPUs (Intel Xeon).", "HSE06 relaxation, with a search for lower states, in our DFT code, 4 runs (72 atoms): 18 to 29 s each on one H200.", "HSE06 relaxation, with a search for lower states, in our DFT code (72 atoms): 21 s on one H100.", "DD-RSH-CAM single point, with a search for lower states, in our DFT code (72 atoms): 212 s on 8 vCPUs (AMD EPYC).", "DD-RSH-CAM relaxation, with a search for lower states, in our DFT code, 4 runs (72 atoms): 233 to 3,810 s each on 8 vCPUs (AMD EPYC, Intel Xeon).", "DD-RSH-CAM band edges of the host in our DFT code (9 atoms): 22 s on 16 vCPUs (AMD EPYC).", "DD-RSH-CAM relaxation of the host's own cell in our DFT code (9 atoms): 56 s on 8 vCPUs (AMD EPYC).", "DD-RSH-CAM band edges of the host in our DFT code (9 atoms): 30 s on 8 vCPUs (AMD EPYC).", "DD-RSH-CAM relaxation, with a search for lower states, in our DFT code, 4 runs (72 atoms): 31 to 53 s each on one H200.", "DD-RSH-CAM relaxation, with a search for lower states, in our DFT code (72 atoms): 70 s on one H100.", "HSE06 single point, with a search for lower states, in our DFT code (72 atoms): 14 s on one H200.", "DD-RSH-CAM single point, with a search for lower states, in our DFT code (72 atoms): 41 s on one H200.", "HSE06 single point of a reference in our DFT code, 2 runs (2 atoms): 11 to 29 s each on 8 vCPUs (AMD EPYC).", "r²SCAN single point, with a search for lower states, in our DFT code, 6 runs (72 atoms): 26 to 109 s each on 8 vCPUs (AMD EPYC, Intel Xeon).", "r²SCAN single point of a reference in our DFT code, 2 runs (2 atoms): 3 to 8 s each on 8 vCPUs (AMD EPYC).", "G₀W₀ of the host in our DFT code (9 atoms): 6 s on 16 vCPUs (AMD EPYC).", "G₀W₀ of a doped supercell in our DFT code (72 atoms): 69 s on 16 vCPUs (Intel Xeon)."]}